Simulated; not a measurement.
{"formula": "Er2CdS4", "space_group": "Fd-3m", "property": "relaxed structure and ground state", "method": {"name": "PBE", "program": "VASP 6.6.1", "in_general": "The crystal is relaxed with density functional theory in VASP, a plane-wave PAW code, using PBE, a GGA functional, with spin. DFT starts from a learned potential's guess (PET-MAD or PET-OMat) where that lies near the starting structure, and from the starting structure too where the guess goes far. A few collinear magnetic orders are tried wherever a moment survives, and the relaxation keeps the starting symmetry unless such an order lowers it. All this is at 0 K, for perfectly ordered crystals, without zero-point energy, spin–orbit coupling, a Hubbard U or long-range dispersion forces. VASP gives the energies, forces and stresses, and our own optimiser moves the atoms and the cell, with the stress corrected for the finite cutoff.", "caveats": ["Holding 4f in the core can leave false steps in formation energy against La and Lu, which keep it in the valence. We haven't measured them in PBE. A frozen 4f shell overstates the lanthanides' contraction. In our r²SCAN tests against measured cells, insulators' volumes were typically 2% too large with Pr or Nd and 1 to 2% too small with Dy to Tm, against 0.5% too large with Y, La or Lu.", "Our PAW files hold the 4f electrons of Er in the core, as those of a trivalent ion, so its 4f moments and levels are left out unless a method treats that shell by name."]}, "notes": ["Er is calculated as trivalent, with its 4f electrons held in the core, so their moment and levels are left out.", "Holding 4f in the core can leave false steps in formation energy against La and Lu, which keep it in the valence. We haven't measured them in PBE. A frozen 4f shell overstates the lanthanides' contraction. In our r²SCAN tests against measured cells, insulators' volumes were typically 2% too large with Pr or Nd and 1 to 2% too small with Dy to Tm, against 0.5% too large with Y, La or Lu."], "structure": {"origin_choice": 2, "cell": {"a": 11.218}, "sites": [["Er", "16c", 0, 0, 0], ["Cd", "8b", 0.375, 0.375, 0.375], ["S", "32e", 0.2422, 0.2422, 0.2422]], "relaxed_in": "PBE", "starting_structure": "a measured one from the Crystallography Open Database", "before_relaxation": {"space_group": "Fd-3m", "origin_choice": 2, "cell": {"a": 11.1}, "sites": [["Er", "16c", 0, 0, 0], ["Cd", "8b", 0.375, 0.375, 0.375], ["S", "32e", 0.2409, 0.2409, 0.2409]]}}, "values": {"volume_Å3_per_atom": 25.21, "density_g_per_cm3": 5.41, "formation_energy_eV_per_atom": -1.686, "band_gap_eV": 1.14, "least_direct_gap_eV": 1.14, "magnetic_order_without_4f_moments": "none"}, "measured": ["Measured at an unlisted temperature: a = 11.100 Å (Tomas et al., Materials Research Bulletin 13, 857, 1978; COD 1525393). The relaxed volume is 3.2% larger. In the measured cell, the relaxed fractional coordinates put every atom within 0.03 Å of its measured place."], "notes_on_the_results": {"notes": ["Relaxed Er₂CdS₄: space group Fd-3m, 14 atoms in the primitive cell, 25.21 Å³ per atom, 5.41 g/cm³", "Neighbours: Er has 6 S at 2.72 Å [ErS₆ octahedron, angles 86 to 94°]. Cd has 4 S at 2.58 Å [CdS₄ tetrahedron]. S has 1 Cd at 2.58 Å and 3 Er at 2.72 Å. The shortest Er–Er distance is 3.97 Å.", "Formation energy: −1.686 eV per atom, from hcp Er (space group P6_3/mmc), hcp Cd (space group P6_3/mmc) and orthorhombic S₈ (space group Fddd).", "Magnetism: no moments survive from a start with parallel spins. Er's 4f moment is left out, since its 4f electrons are held in the core.", "Band gap (PBE): 1.14 eV, direct, at Γ."]}, "run_times": {"this_calculation": ["VASP, PBE single point, 2 runs (14 atoms): 60 s (4×4×4 k-mesh) and 62 s (16 k-points, spin-polarised, light settings) on 16 vCPUs (AMD EPYC).", "The learned potential PET-OMat, finite-difference Hessian to precondition DFT's relaxation (14 atoms): 22 s on 4 vCPUs (AMD EPYC).", "VASP, PBE relaxation (14 atoms, 16 k-points, 3 steps): 67 s on 16 vCPUs (AMD EPYC).", "VASP, PBE single point with band energies (14 atoms, 3×3×3 k-mesh, bands at 22 k-points): 86 s on 16 vCPUs (AMD EPYC).", "Together these used 75 vCPU-minutes."]}}